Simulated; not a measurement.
{"formula": "Ga7AlP8", "space_group": "F-43m", "property": "Seebeck coefficient against doping and temperature", "of": {"carriers": "electrons"}, "method": {"name": "Boltzmann equation at a constant relaxation time, on HSE06's bands with spin–orbit coupling, as our own script fitted them to its levels and r²SCAN's", "program": "The DFT code and BoltzTraP2 26.3.1"}, "notes": ["BoltzTraP2 interpolated the bands from 120 k-points that symmetry leaves distinct, and misses further points near the edges by about 2 meV.", "Each mass is that of one parabolic band with as many electrons and the same conductivity or Seebeck coefficient.", "While one sign of carrier conducts, the coefficient depends on how the relaxation time changes with energy, and not on its length. The second set of values has scattering in proportion to the density of states, which in doped crystals missed measurements by more, nearly always falling short, and sometimes had the wrong sign.", "Doping only moves the Fermi level in the static crystal's bands, which is crude at 10²¹ per cm³. Phonon drag and polarons are left out, and whether the crystal can be so doped or so heated isn't calculated.", "The remaining notes are on the crystal's structure and ground state.", "The gap in r²SCAN is typically 20 to 30% too narrow, by our tests."], "caution": "Some of these results are doubtful; see the notes after them.", "values": {"net_doping_per_cm3": [1e+18, 1e+19, 1e+20, 1e+21], "seebeck_coefficient_microvolt_per_K": {"300 K": [-520, -323, -137, -43], "600 K": [-605, -407, -216, -87], "900 K": [-667, -469, -276, -128]}, "seebeck_coefficient_with_scattering_by_density_of_states_microvolt_per_K": {"300 K": [-482, -286, -106, -13], "600 K": [-561, -363, -172, -39], "900 K": [-610, -412, -218, -68]}, "conductivity_over_relaxation_time_1e18_per_ohm_m_s": {"300 K": [0.08, 0.8, 7.6, 60], "600 K": [0.072, 0.72, 7.0, 61], "900 K": [0.068, 0.68, 6.6, 61]}, "fermi_level_above_the_conduction_band_bottom_eV": {"300 K": [-0.1, -0.03, 0.05, 0.27], "600 K": [-0.24, -0.12, 0.01, 0.26], "900 K": [-0.41, -0.23, -0.04, 0.24]}, "conductivity_mass_in_electron_masses": {"300 K": [0.35, 0.35, 0.37, 0.47], "600 K": [0.39, 0.39, 0.4, 0.47], "900 K": [0.42, 0.42, 0.42, 0.46]}, "seebeck_mass_in_electron_masses": {"300 K": [1.2, 1.2, 1.2, 1.4], "600 K": [1.2, 1.2, 1.2, 1.5], "900 K": [1.3, 1.3, 1.3, 1.6]}, "highest_power_factor_over_relaxation_time_1e10_W_per_m_K2_s": {"300 K": 14, "600 K": 46, "900 K": 100}, "doping_at_that_power_factor_per_cm3": {"300 K": 8e+19, "600 K": 1e+21, "900 K": 1e+21}, "seebeck_coefficient_at_that_power_factor_microvolt_per_K": {"300 K": -157, "600 K": -87, "900 K": -128}, "with_a_coefficient_of_at_least_100_microvolt_per_K": {"highest_power_factor_over_relaxation_time_1e10_W_per_m_K2_s": {"600 K": 40}, "doping_at_that_power_factor_per_cm3": {"600 K": 6e+20}, "seebeck_coefficient_at_that_power_factor_microvolt_per_K": {"600 K": -101}}, "gap_of_these_bands_eV": 2.23}, "structure": {"cell": {"a": 10.912}, "sites": [["Ga", "4a", 0, 0, 0], ["Ga", "24g", 0.0001, 0.25, 0.25], ["Al", "4b", 0.5, 0.5, 0.5], ["P", "16e", 0.375, 0.375, 0.375], ["P", "16e", 0.875, 0.875, 0.875]], "relaxed_in": "r²SCAN", "starting_structure": "an ordered model of a disordered alloy, made by putting other elements into a structure from the Materials Project or the Crystallography Open Database and relaxing it with the learned potential PET-OMat"}, "ground_state": {"method": "r²SCAN", "program": "dft", "energy_above_hull_meV_per_atom": 2, "magnetic_order": "none"}, "notes_on_the_results": {"notes": ["The bands are r²SCAN's, corrected by a fit to HSE06's own levels at 33 k-points. Near the edges the fit misses a point that is left out of it by about 3 meV, on average.", "The bands have a gap of 2.23 eV, against a gap of 1.83 eV in r²SCAN with spin–orbit coupling.", "Within 0.3 eV of their bottom, the conduction bands have minima at a point near k = (0.19, 0, 0) (6 valleys), at Γ (one valley, shared by 2 bands, 0.02 eV higher) and at Γ (one valley, shared by 5 bands, 0.26 eV higher). Here k is in the reciprocal axes of the conventional cell. Valleys with a barrier of under 15 meV between them count as one.", "The highest power factor is sought among the dopings of 10¹⁷ to 10²¹ per cm³ that give the coefficient the carriers' own sign, and leave the Fermi level within 0.5 eV of the gap. At 600 and 900 K it is still rising at one of those limits. At 600 K its coefficient is under 100 μV/K in size, so the carriers' own conduction of heat would leave a poor thermoelectric."], "on_the_method": {"known_error": "In our only tests with gaps over 1 eV in r²SCAN, on three oxides and TiCoSb, whose gaps reach 2.2 eV, it fell short of all 14 measured coefficients, typically by a third."}}, "run_times": {"this_property": ["r²SCAN+SOC single point with band energies, 5 runs (16 atoms, 3×3×3 k-mesh): from 10 s (bands at 4 k-points) to 59 s (bands at 69 k-points) on 16 vCPUs (AMD EPYC), summing to 2.4 min.", "r²SCAN+SOC single point with band energies (16 atoms, 3×3×3 k-mesh, bands at 3 k-points): 28 s on 4 vCPUs (AMD EPYC).", "Gaussian-process model of a hybrid's correction to the bands, 3 runs: 2 s each on 4 vCPUs (AMD EPYC), summing to 6 s.", "HSE06+SOC single point with band energies, 2 runs (16 atoms, 16 k-points, light settings): 5.8 min (bands at 18 k-points) and 6.0 min (bands at 12 k-points) on 16 vCPUs (AMD EPYC).", "BoltzTraP2, band interpolation and Boltzmann transport (16 atoms, 36 bands, 120 irreducible k-points): 10 s on 4 vCPUs (AMD EPYC).", "BoltzTraP2, band interpolation and search for valleys (16 atoms, 36 bands, 120 irreducible k-points): 13 s on 4 vCPUs (AMD EPYC).", "Together these used 3.9 vCPU-hours."]}}